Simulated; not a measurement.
{"formula": "NbMoO4", "space_group": "Cmmm", "property": "electric field gradients and quadrupole couplings", "method": {"name": "r²SCAN+U (U = 2.7 eV on Mo)", "program": "dft", "known_error": "In our tests on 74 crystals, none a known magnet or with a U, 83 quadrupole couplings lay typically 10% from the measured ones, but small ones can be far off, and in four salts with nearly degenerate d orbitals Fe's Mössbauer splittings were mostly 1.6 to 3 times too large."}, "notes": ["The gradients are for atoms at rest. Vzz is the tensor's principal value of largest size. A coupling is the size of eQVzz/h, for the isotope's tabulated quadrupole moment Q (Stone, IAEA, INDC(NDS)-0833, 2021). A site's number counts its element's sites in the structure's order.", "The gradients are those of the magnetic state, whose order, uneven filling of the orbitals or slight distortion can give a site a gradient or an asymmetry that the structure's symmetry forbids. Where it makes a site's atoms differ, the largest is given. An NQR line leaves out the hyperfine field of that order, which would split it.", "The remaining notes are on the crystal's structure and ground state.", "The gap in r²SCAN+U may be too narrow, but a U on Mo or W can also open a gap in a crystal that is really a metal.", "r²SCAN+U can choose the wrong magnetic order, or give one to a crystal that really has none."], "caution": "The crystal's structure or ground state is in some doubt; see the notes after the results.", "values": {"sites": {"Nb": {"Vzz_1e21_V_per_m2": -12.8, "asymmetry": 0.65, "Vzz_axis": "along a (towards a neighbouring O)", "isotope": "93Nb", "quadrupole_coupling_size_MHz": 98.8, "highest_NQR_line_MHz": 15.9}, "Mo": {"Vzz_1e21_V_per_m2": 4.59, "asymmetry": 0.03, "isotope": "95Mo", "quadrupole_coupling_size_MHz": 2.44, "highest_NQR_line_MHz": 0.733}, "O1": {"Vzz_1e21_V_per_m2": -2.79, "asymmetry": 0.03, "isotope": "17O", "quadrupole_coupling_size_MHz": 1.73, "highest_NQR_line_MHz": 0.519}, "O2": {"Vzz_1e21_V_per_m2": -4.49, "asymmetry": 0.77, "isotope": "17O", "quadrupole_coupling_size_MHz": 2.78, "highest_NQR_line_MHz": 0.764}}}, "structure": {"cell": {"a": 6.738, "b": 6.817, "c": 3.126}, "sites": [["Nb", "2a", 0, 0, 0], ["Mo", "2c", 0.5, 0, 0.5], ["O", "4g", 0.2902, 0, 0], ["O", "4j", 0, 0.187, 0.5]], "relaxed_in": "r²SCAN+U (U = 2.7 eV on Mo)", "starting_structure": "a calculated one from the Materials Project"}, "ground_state": {"method": "r²SCAN+U", "program": "dft", "energy_above_hull_meV_per_atom": 13, "magnetic_order": "antiferromagnetic"}, "notes_on_the_results": {"notes": ["By Löwdin's projections, Nb's d orbitals hold 2.99 electrons, and dxy + dx²−y² − (dxz + dyz)/2 − dz² is −0.21, with z along the axis of Vzz. These counts move charge from anions to cations, so they compare only between sites with like neighbours, and to about 0.03 electron. A positive imbalance makes Vzz more positive, but uneven p orbitals, which aren't counted, often outweigh it.", "The remaining notes are on the crystal's structure and ground state.", "The crystal lies 13 meV per atom above another structure of this formula, one from our own calculations in space group I4_1md.", "A U works against bonds between atoms of Mo or W, and favours moments in their place: in our tests with r²SCAN, it removed the pairs of MoO₂'s measured structure, and took the real La₂Mo₂O₇ from 9 to 67 meV per atom above the hull. Here such atoms have moments and lie near enough to bond, so those moments, the structure and any gap may be false, and the crystal may seem more stable than it is."]}, "run_times": {"this_property": ["r²SCAN+U single point with electric field gradients (12 atoms, 256 k-points, spin-polarised): 13 s on 4 vCPUs (AMD EPYC).", "r²SCAN+U single point (12 atoms, 256 k-points, spin-polarised): 48 s on 4 vCPUs (Intel Xeon).", "Together these used 4.1 vCPU-minutes."]}}